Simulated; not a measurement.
{"reaction": "[SbF₄(H₂O)]⁻ + F⁻ ⇌ [SbF₅]²⁻ + H₂O", "what": "Binding of F⁻, to give Sb(III) with 5 × fluoride, at a net charge of −2", "ligand": {"name": "fluoride", "as_a_neutral_molecule": "HF", "SMILES_without_its_movable_protons,_and_with_its_donors_numbered": "[F-:1]"}, "about": "An equilibrium in water at 25 °C and infinite dilution, of the sort that decides what wet etches, cleans and polishes dissolve and keep in solution. A complex here has one central atom, and is given in its lowest form found, with whatever number of bound waters that has. Ions and ligands are crossed to fill series, so many of these species would really precipitate, polymerise or react further, or form too slowly to be seen, and none of that is considered.", "series": ["Binding of F⁻, to give M(III) with 5 × fluoride, at a net charge of −2", "Binding of L, with a charge of −1, to give Sb(III) with 5 × L, at a net charge of −2", "Binding of F⁻, to give Sb(III) with n × fluoride, at a net charge of +3 − n"], "method": {"solvent": "There are two models of the water, both inside a continuum. The fuller one gives each solute 12 explicit outer waters, beyond any that are bound to its centre. The other has no outer waters. The continuum has no hydrogen bonds, and hydrates small or highly charged ions too weakly, so without outer waters a reaction that neutralises charge is often too favourable by many powers of ten.", "structures": "The learned potential OrbMol-v2, with a cheap continuum and corrections from DFT, searched the number of bound waters, the donors, the protons' places, the shape and the conformation. The lowest forms were then relaxed in B3LYP-D4 by PySCF, in C-PCM water with SMD's radii, with def2-SVP on H to F, def2-TZVP on heavier atoms (less the main groups' f functions), and diffuse functions on N, chalcogens and halogens. They were ranked by their free energy in ωB97M-V, the main method, less 8 kJ/mol for each bound water, which is our estimate of its gain from outer waters. The lowest was given outer waters, as were any close second and any likely form with one or two more bound waters, which may last only among outer ones. The lowest of those was then taken, by that method and the potential's vibrations, or by DFT's own where those were in doubt. It's used in every method. The model with no outer waters uses the form from which that cluster was begun, which needn't be its own lowest. Except under its clusters, a species is described below as it is with no outer waters.", "outer_waters": "The learned potential searched about 250 arrangements of the outer waters on that form, and B3LYP-D4 relaxed the whole of the likeliest cluster in which the solute keeps its protons and ligands. Its vibrations are from one-sided differences of DFT's forces, less the potential's estimate of their anharmonic error. A solute X has the chemical potential of X(H₂O)₁₂, less that of (H₂O)₁₂ at a twelfth of the liquid's concentration. One minimum so stands for the liquid's many arrangements. Bound waters may come off as it relaxes, which leaves more than 12 outer ones, and those further ones are subtracted at water's own chemical potential. The solute's conformation isn't searched again among the waters, so it may keep an inner hydrogen bond that they would really open. A free ligand, or an ion with only water's ligands, usually has the mean of two or three independent searches. Any CCSD(T) value with outer waters is ωB97M-V's, plus what CCSD(T) changes in the reaction without them, in which each proton is for this counted as H₃O⁺ less H₂O. There is none if a species has another form among the waters.", "free_energies": "All methods share the terms for nuclear motion: a rigid rotor with B3LYP-D4's unscaled harmonic vibrations, from differences of its forces, with Grimme's free-rotor entropy for modes under about 100 cm⁻¹. Small imaginary wavenumbers, which waters' nearly free turns often give, count as real. The terms include the spin's multiplicity and the symmetry number, which for a complex and its clusters is that of its donors on the nearest ideal polyhedron, halved if it's chiral and its ligand isn't. A linear complex has the whole molecule's, if that is larger. Other forms, conformers and orbital degeneracy aren't counted. Solutes are at 1 mol/L, and water is the pure liquid.", "energies": "Final energies are single points by PySCF, in the def2-TZVPD basis with density fitting, in SMD's continuum of water at 25 °C, with SMD18's radii for Br and I and at least 2 Å for each metal. Elements past Kr have def2's scalar-relativistic core potentials, and there is no other relativity, no spin–orbit coupling and no counterpoise correction. The second continuum is C-PCM, with 1.2 times the van der Waals radii (1.32 Å for H, and at least 2.4 Å for metals) and no surface tensions. The values in a vacuum are on the same structures. There most ions with two or more negative charges don't bind their last electrons, which only the basis holds in. CCSD(T) is a composite estimate of its basis limit in a vacuum, with ωB97M-V's solvation energy added: Hartree–Fock in quadruple zeta, MP2's correlation extrapolated from triple and quadruple zeta (both by PySCF), and Psi4's DLPNO-CCSD(T) less its local MP2 in triple zeta, with its normal cut-offs, but for a tight one on pairs and looser ones on triples. The bases are jun-cc-pV(n+d)Z for H, B to F and Al to Cl, cc-pwCVnZ for the d block, and aug-cc-pwCVnZ less its highest diffuse shell for the heavier p block, with core potentials from Cu on. The d block's outer cores and the heavier p block's d shells are correlated, and other cores are frozen. On 14 small reactions of ours, the local approximation was 0.014 eV (0.6% of their mean size) from canonical CCSD(T) on average, and at most 0.04 eV (3%), and bound every complex a little too weakly.", "water": "With outer waters, a water molecule's chemical potential is the step from (H₂O)₁₂ to (H₂O)₁₃, by the means of about 16 searches of each. Without them, it's that of one molecule in the continuum, at 55.34 mol/L.", "properties": "Charges, spins and Wiberg's bond orders are of ωB97M-V's orbitals in SMD, in intrinsic atomic orbitals that are built on the free atoms' Hartree–Fock orbitals. The frontier levels are that calculation's too, where the lowest empty one is often a diffuse state, and the dipole is about the centre of mass.", "tests": "Of 464 species that were searched again with twice the starts, 13 came out over 14 kJ/mol lower with outer waters, which is 2.5 powers of ten in a constant, and 13 as much higher. The largest fall was 25 kJ/mol. Of 925 searches of outer waters on ions that had several, 1 ended over 25 kJ/mol above their middle one, or the lower of two. Such a stray is left out, but wouldn't be noticed in a complex with a ligand, which nearly always has only one. In 189 reactions with no outer waters, ωB97M-V/def2-QZVPPD was 2.9 kJ/mol from the main method on average (4.2% of their free energies' mean size). In 189 reactions with no outer waters, ωB97M-V by Psi4 was 0.9 kJ/mol from the main method on average (1.3% of their free energies' mean size).", "runs": "The runs below include those on rival forms, whose warnings needn't apply to the forms that are used."}, "results": [{"model": "with 12 outer waters", "equation": "[SbF₄(H₂O)]⁻ + F⁻ ⇌ [SbF₅]²⁻ + H₂O", "known_error": "Against 553 binding constants that were measured, or follow from measured constants, ωB97M-V's values with 12 outer waters were 2.5 powers of ten off on average (50% of their mean size), with a mean error of +1.8. The other methods' average misses were: PBE0-D3(BJ) 3.3, r²SCAN-D4 2.9, CCSD(T) 2.5 (on 131). Between like-charged cases that differ only in the ion or the ligand, the 2741 changes were off by 67% of their measured mean size, and 92% of the 1754 of a power of ten or more had the right sign. Within one oxidation state, the 2708 changes were off by 67% of their measured mean size, and 92% of the 1736 of a power of ten or more had the right sign. The check of ωB97M-V, whose marks were 2 powers of ten, 50% and 85%, was missed. For the 270 with a ligand that we class, like this one, as binding by one donor, the mean error was +0.3, with a standard deviation of 1.9. For the 12 with this case's charges, the mean error was −0.8, with a standard deviation of 2.0. For the 44 with this ligand, the mean error was +0.1, with a standard deviation of 1.5. Too few have this ion to give an error for those.", "scatter": "Independent searches of one solute's outer waters scatter by about 6 kJ/mol, which here is a standard deviation of about 1.5 in the value.", "log₁₀ K of binding": {"ωB97M-V": -3.5, "PBE0-D3(BJ)": -3.8, "r²SCAN-D4": -4.0, "CCSD(T)": -3.5}, "agreement": "The 4 methods agree in sign, and span 0.5, or 14% of ωB97M-V's value. They share the structures and the model of the water, whose errors aren't in that spread."}, {"model": "with no outer waters", "equation": "[SbF₄(H₂O)]⁻ + F⁻ ⇌ [SbF₅]²⁻ + H₂O", "known_error": "Against 553 binding constants that were measured, or follow from measured constants, ωB97M-V's values with no outer waters were 9.3 powers of ten off on average (185% of their mean size), with a mean error of +9.3. The other methods' average misses were: PBE0-D3(BJ) 10.0, r²SCAN-D4 10.1, LC-ωPBE-D3(BJ) 10.4, CCSD(T) 9.1 (on 188). Between like-charged cases that differ only in the ion or the ligand, the 2741 changes were off by 121% of their measured mean size, and 93% of the 1754 of a power of ten or more had the right sign. Within one oxidation state, the 2708 changes were off by 120% of their measured mean size, and 93% of the 1736 of a power of ten or more had the right sign. The check of ωB97M-V, whose marks were 2 powers of ten, 50% and 85%, was missed. For the 270 with a ligand that we class, like this one, as binding by one donor, the mean error was +6.9, with a standard deviation of 5.1. For the 12 with this case's charges, the mean error was +3.5, with a standard deviation of 5.4. For the 44 with this ligand, the mean error was +14.4, with a standard deviation of 3.7. Too few have this ion to give an error for those.", "log₁₀ K of binding": {"ωB97M-V": 8.5, "PBE0-D3(BJ)": 8.4, "r²SCAN-D4": 9.7, "LC-ωPBE-D3(BJ)": 7.9, "CCSD(T)": 8.4}, "agreement": "The 5 methods agree in sign, and span 1.8, or 21% of ωB97M-V's value. They share the structures and the model of the water, whose errors aren't in that spread.", "in_another_continuum": {"ωB97M-V in C-PCM": 8.8}}], "free_energy's_parts_kJ_per_mol": {"ωB97M-V energy in a vacuum": 169.3, "ωB97M-V SMD solvation": -223.8, "B3LYP-D4 nuclear motion, with spin and symmetry": 6.2, "total with no outer waters": -48.3, "ωB97M-V change to the model with outer waters": 68.2, "total with 12 outer waters": 19.8}, "species": [{"species": "[SbF₄(H₂O)]⁻", "spin": "singlet", "coordination_number": 5, "shape": "distorted square pyramidal", "opposite_each_other": ["F and F", "F and H₂O"], "bonds_to_the_centre": [{"donor": "F", "B3LYP-D4_lengths_Å": [1.998, 2.022, 2.117, 2.118], "ωB97M-V_bond_orders": [0.53, 0.5, 0.41, 0.41]}, {"donor": "H₂O", "B3LYP-D4_lengths_Å": [2.751], "ωB97M-V_bond_orders": [0.12]}], "ωB97M-V_charges_e": {"Sb": 1.75, "F, on average": -0.71, "H₂O": 0.07}, "most_positive_proton": {"on": "O", "ωB97M-V_charge_e": 0.419, "B3LYP-D4_bond_length_Å": 0.971}, "ωB97M-V_levels_eV": {"highest filled": -9.657, "lowest empty": 1.053}, "ωB97M-V_dipole_D": 9.25, "ωB97M-V_SMD_solvation_energy_kJ_per_mol": -302.2, "CCSD_T1_diagnostic": 0.0157, "B3LYP-D4_zero_point_energy_kJ_per_mol": 76.2, "symmetry_number": 1, "searched": {"relaxations by the learned potential": 352, "constitutions ranked by DFT": 5, "forms that DFT began to relax": 10}, "other_forms": [{"form": "[SbF₄]⁻", "spin": "singlet", "shape": "seesaw", "donors": {"F": 4}, "free_energy_above_it_with_no_outer_waters_kJ_per_mol": {"ωB97M-V": -15.9, "PBE0-D3(BJ)": -16.1, "r²SCAN-D4": -13.9, "LC-ωPBE-D3(BJ)": -18.8}}], "its_clusters_with_outer_waters": [{"hydrogen_bonds_given_to_the_outer_waters": 2, "hydrogen_bonds_taken_from_them": 8, "ωB97M-V_charge_on_them_e": -0.27, "B3LYP-D4_bonds_to_the_centre_Å": {"F": [1.99, 2.055, 2.132, 2.201], "H₂O": [2.489]}, "ωB97M-V_chemical_potential_less_that_with_no_outer_waters_kJ_per_mol": -21.0}]}, {"species": "F⁻", "spin": "singlet", "ωB97M-V_most_negative_donor's_charge_e": -1.0, "ωB97M-V_levels_eV": {"highest filled": -10.196, "lowest empty": 3.901}, "ωB97M-V_dipole_D": 0.0, "ωB97M-V_SMD_solvation_energy_kJ_per_mol": -358.7, "CCSD_T1_diagnostic": 0.0207, "B3LYP-D4_zero_point_energy_kJ_per_mol": 0.0, "symmetry_number": 1, "its_clusters_with_outer_waters": [{"hydrogen_bonds_given_to_the_outer_waters": 0, "hydrogen_bonds_taken_from_them": 5, "ωB97M-V_charge_on_them_e": -0.36, "ωB97M-V_chemical_potential_less_that_with_no_outer_waters_kJ_per_mol": -73.5}, {"hydrogen_bonds_given_to_the_outer_waters": 0, "hydrogen_bonds_taken_from_them": 4, "ωB97M-V_charge_on_them_e": -0.35, "ωB97M-V_chemical_potential_less_that_with_no_outer_waters_kJ_per_mol": -68.4}, {"hydrogen_bonds_given_to_the_outer_waters": 0, "hydrogen_bonds_taken_from_them": 4, "ωB97M-V_charge_on_them_e": -0.33, "ωB97M-V_chemical_potential_less_that_with_no_outer_waters_kJ_per_mol": -70.5}]}, {"species": "[SbF₅]²⁻", "spin": "singlet", "coordination_number": 5, "shape": "distorted square pyramidal", "bonds_to_the_centre": [{"donor": "F", "B3LYP-D4_lengths_Å": [2.015, 2.148, 2.149, 2.15, 2.151], "ωB97M-V_bond_orders": [0.49, 0.39, 0.39, 0.38, 0.38]}], "ωB97M-V_charges_e": {"Sb": 1.7, "F, on average": -0.74}, "ωB97M-V_levels_eV": {"highest filled": -8.857, "lowest empty": 1.324}, "ωB97M-V_dipole_D": 5.19, "ωB97M-V_SMD_solvation_energy_kJ_per_mol": -853.9, "CCSD_T1_diagnostic": 0.0168, "B3LYP-D4_zero_point_energy_kJ_per_mol": 17.8, "symmetry_number": 4, "searched": {"relaxations by the learned potential": 352, "constitutions ranked by DFT": 5, "forms that DFT began to relax": 18}, "B3LYP-D4_harmonic_wavenumbers_cm⁻¹": "111 116 132 170 183 249 250 293 295 335 371 474", "B3LYP-D4_atoms_Å": "Sb 0.000 0.000 0.000; F -1.115 -1.776 -0.479; F 1.165 -0.705 -1.486; F 1.339 -1.212 1.168; F 1.494 1.543 -0.005; F -0.940 0.986 -1.662", "its_clusters_with_outer_waters": [{"hydrogen_bonds_given_to_the_outer_waters": 0, "hydrogen_bonds_taken_from_them": 7, "ωB97M-V_charge_on_them_e": -0.44, "B3LYP-D4_bonds_to_the_centre_Å": {"F": [2.014, 2.121, 2.14, 2.173, 2.198]}, "ωB97M-V_chemical_potential_less_that_with_no_outer_waters_kJ_per_mol": -32.7}], "the_first_cluster's_B3LYP-D4_atoms_Å": "Sb 0.000 0.000 0.000; F -0.657 -1.641 -1.307; F 1.141 0.300 -1.632; F 1.729 -1.206 0.528; F 1.119 1.634 0.757; F -1.216 1.409 -1.056; O 4.149 -0.498 -0.374; H 4.067 0.331 -0.899; H 3.238 -0.676 -0.040; O -0.121 3.471 -2.357; H -0.755 4.202 -2.307; H -0.560 2.719 -1.889; O 3.173 -2.782 2.181; H 2.565 -2.207 1.664; H 4.028 -2.296 2.164; O 1.194 -3.095 -2.699; H 0.596 -2.492 -2.206; H 2.111 -2.874 -2.413; O 2.108 3.682 -0.671; H 1.796 2.979 -0.056; H 1.362 3.743 -1.312; O -0.972 -3.810 0.282; H -0.927 -3.023 -0.306; H -0.257 -4.397 -0.062; O 1.057 -5.263 -0.947; H 1.906 -5.138 -0.468; H 1.087 -4.571 -1.651; O 3.844 -2.847 -1.876; H 4.032 -1.995 -1.420; H 3.808 -3.508 -1.149; O 3.469 1.640 -2.029; H 3.184 2.464 -1.570; H 2.634 1.129 -2.051; O 5.522 -1.270 1.853; H 6.271 -1.819 1.574; H 5.148 -0.904 1.014; O 3.501 -4.654 0.257; H 4.171 -5.303 0.517; H 3.411 -4.027 1.025; O -0.375 -2.836 2.777; H -1.149 -3.043 3.320; H -0.591 -3.204 1.884"}], "run_times": ["a search by a learned potential (OrbMol-v2, with a cheap continuum), with single points by B3LYP-D4 in C-PCM water in PySCF, 3 runs (3 to 9 atoms): 18 to 70 s each on 8 vCPUs (AMD EPYC).", "relaxation of the likeliest forms by B3LYP-D4 in C-PCM water, in PySCF, 5 runs (3 to 9 atoms): 17 to 392 s each on 4 vCPUs (AMD EPYC).", "a search by a learned potential (OrbMol-v2, with a cheap continuum), with single points and forces by B3LYP-D4 in C-PCM water in PySCF, 2 runs (8 to 9 atoms): 92 to 109 s each on 8 vCPUs (AMD EPYC).", "vibrations by B3LYP-D4 in C-PCM water, in PySCF, 4 runs (3 to 8 atoms): 5 to 100 s each on 4 vCPUs (AMD EPYC, Intel Xeon).", "def2-TZVPD single points in PySCF, in four functionals in SMD water, and in ωB97M-V also in C-PCM and a vacuum, 7 runs (1 to 8 atoms): 8 to 127 s each on 4 vCPUs (AMD EPYC, Intel Xeon).", "a search of outer waters by a learned potential (OrbMol-v2, with a cheap continuum), 6 runs (37 to 44 atoms): 375 to 687 s each on 32 vCPUs (AMD EPYC, Intel Xeon).", "relaxation with outer waters by B3LYP-D4 in C-PCM water, in PySCF, 6 runs (37 to 44 atoms): 219 to 636 s each on 16 vCPUs (AMD EPYC, Intel Xeon).", "def2-TZVPD single points in PySCF, in three functionals in SMD water, 3 runs (41 to 44 atoms): 538 to 927 s each on 16 vCPUs (AMD EPYC, Intel Xeon).", "vibrations with outer waters by B3LYP-D4 in C-PCM water, in PySCF, 5 runs (37 to 44 atoms): 590 to 1,762 s each on 32 vCPUs (AMD EPYC).", "single point by B3LYP-D4 in C-PCM water, in PySCF (1 atoms): 10 s on 4 vCPUs (AMD EPYC).", "def2-TZVPD single points in PySCF, in three functionals in SMD water, 3 runs (37 atoms): 510 to 528 s each on 8 vCPUs (AMD EPYC)."]}